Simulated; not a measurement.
{"title": "Later ligand exchange, on β-Si₃N₄(0001) with 6.0 NH₂ and 6.0 NH per nm²: first Hf(NMe₂)₄ binds at N–H and loses NMe₂ as HNMe₂; and in this step the grafted group loses NMe₂ as HNMe₂ to another N–H", "sort": "later ligand exchange", "process": "Steps of this sort occur in a precursor's half-cycle of atomic layer deposition. These molecules and this surface are one of many combinations that were calculated for comparison, and need not be a working process.", "equation": "N–H* + N–Hf(NMe₂)₃* → (N)₂Hf(NMe₂)₂* + HNMe₂", "notation": "A star marks what is bound to the surface. The atoms before a grafted atom count the surface's hydrogens that its ligands have taken, and it may be bonded to more. NMe₂ is dimethylamido.", "surface": "β-Si₃N₄(0001) with 6.0 NH₂ and 6.0 NH per nm², carrying the product of N–H* + Hf(NMe₂)₄ → N–Hf(NMe₂)₃* + HNMe₂. Its Hf atom is bonded to one NH and one NH₂ of the face's own", "molecules": ["Hf(NMe₂)₄, tetrakis(dimethylamido)hafnium (TDMAH)", "HNMe₂, dimethylamine"], "series": [{"series": "on several surfaces: first Hf(NMe₂)₄ binds at X–H and loses NMe₂ as HNMe₂; and in this step the grafted group loses NMe₂ as HNMe₂ to another X–H", "what_changes": "the surface", "here": "β-Si₃N₄(0001) with 6.0 NH₂ and 6.0 NH per nm²"}, {"series": "on β-Si₃N₄(0001) with 6.0 NH₂ and 6.0 NH per nm²: first M(NMe₂)₄ binds at N–H and loses NMe₂ as HNMe₂; and in this step the grafted group loses NMe₂ as HNMe₂ to another N–H", "what_changes": "the central atom M", "here": "Hf"}, {"series": "on β-Si₃N₄(0001) with 6.0 NH₂ and 6.0 NH per nm²: first HfL₄ binds at N–H and loses L as HL; and in this step the grafted group loses L as HL to another N–H", "what_changes": "the ligand L", "here": "NMe₂"}, {"series": "on β-Si₃N₄(0001) with 6.0 NH₂ and 6.0 NH per nm²: Hf(NMe₂)₄ loses one NMe₂ after another, the first as it arrives from the gas", "what_changes": "the number of ligands already lost", "here": 1}], "method": {"slab": "The slab was cut from the bulk crystal, with five atomic planes. Its lowest layers are held at the bulk's places, and their cut bonds are capped with H. Its top was annealed with the learned potential PET-MAD-S 1.6, and r²SCAN+rVV10 then chose among several forms. The cell has r²SCAN+rVV10's own lattice constants. The crystal's own narrow channels run straight through the slab, to its held back. For this record DFT relaxed all but the 60 held atoms of the slab's 186 (HfSi₄₅C₆H₆₂N₇₂), in a periodic cell of 13.16 by 13.16 Å at 120° (1.50 nm²) that is 25 Å high.", "dft": "Plane-wave PAW DFT in our DFT code, with a cutoff of 510 eV (around which the plane waves fade out), the Γ point alone, Gaussian smearing of 0.01 eV and a dipole correction. Each gas is one molecule in a box, at the same cutoff. Structures were converged on r²SCAN+rVV10's own forces, to 0.03 eV/Å unless a doubt says otherwise, by our optimiser, in which a learned potential only chooses the next point. Each energy is then a single point with a search for lower electronic states, magnetic ones included. The values in HSE06-D3(BJ), rev-vdW-DF2, RPBE and ωB97M-V are such single points on r²SCAN+rVV10's structures, and not those methods' own minima or saddles. RPBE has no dispersion term, so can put a state that dispersion binds, as it does a large adsorbed molecule, far too high.", "search": "Paths were searched with the potential PET-MAD (PET-MAD-S 1.6, learned from r²SCAN without spin), with D3(BJ) added. From 18 choices of reacting atoms it relaxed 201 poses with the bonds half made, tried to climb from 32 of them to saddles, and drove the bonds from 20 other starts, and found 39 paths, repeats included. The choices were of these sorts: at an NH₂ bonded to one Hf and one Si, with that group's own hydrogen; at an NH bonded to two Si, with that group's own hydrogen; at an NH₂ bonded to one Si, with that group's own hydrogen; at an NH bonded to two Si, with the proton of a neighbour, an NH₂ bonded to one Si; at an NH₂ bonded to one Hf and one Si, with the proton of a neighbour, an NH bonded to two Si. A second learned potential made 178 further searches for saddles. The path that is given began as the second potential's proposal. 7 of the lowest paths were then tried in DFT. The record gives one that runs downhill from the gas if there is one, and otherwise the lowest, preferring those without side reactions. Each saddle has a negative curvature in DFT, and was followed down on both sides. A lower path, or another reaction altogether, may exist.", "zero_point_terms": "They are harmonic, from the vibrations of 18 atoms at and around the reacting bonds, with all the others held. Each is for r²SCAN+rVV10's own states, and needn't suit a method whose value is between others.", "warnings": "The optimiser's points go through the program's interface for dynamics, which can warn of a trajectory's energy whenever the search jumps to an unrelated structure. A real change of electronic state at a given structure shows against its single point, and is then listed as a doubt."}, "known_errors": ["This sort of step missed our check against measurements. Against 4 measured apparent activation energies, of silanes with silica's OH and of water with Al–CH₃, with zero-point terms added, r²SCAN+rVV10 was off by 0.27 eV on average (31% of their mean size), and too low in 2. On the same structures the error was 0.26 eV (30%) in HSE06-D3(BJ), 0.28 eV (33%) in rev-vdW-DF2, 0.48 eV (56%) in RPBE. Of 5 differences over 0.3 eV between those cases, r²SCAN+rVV10 had the right sign in 3, and was off by 0.45 eV (55%) on average. One reference was measured in supercritical CO₂, and one is our slope through two measured rates. No barrier of a metal precursor, or on a nitride, was checked. As a rough test of energies, one molecule's ligand exchanges in r²SCAN+rVV10 released this share of a whole cycle's measured heat, which includes the film's condensation: 72% for Al₂O₃.", "In 97 random steps of this kind, searched with one potential, a second search with twice the tries found a path more than 0.1 eV lower, or one with no barrier, in 16, where barriers averaged 0.9 eV. Three slower ones hadn't ended, and neither search can find a mechanism that wasn't among its routes.", "On our structures, mostly of non-metals, VASP's single points repeated 133 of r²SCAN+rVV10's barriers to 0.008 eV on average (1% of their mean size), and 159 reaction energies to 0.012 eV (1%). A finer k-mesh moved such values by under 0.01 eV on average (under 1%), and by 0.17 eV at most.", "Energies are electronic ones, extrapolated to no smearing, with no zero-point, thermal or entropy terms and no spin–orbit coupling. They hold for this slab and coverage, and the slab's size wasn't varied for this case."], "reacting_bonds": {"site_and_mechanism": "at an NH₂ bonded to one Hf and one Si, with that group's own hydrogen", "bonds_to_form": ["H136–N179"], "bonds_to_break": ["N133–H136"], "bonds_free_to_break_or_stay": ["Hf159–N179"]}, "outcome": "One saddle was found on the path. The path's largest rise is from the path's end to the products apart.", "values": [{"quantity": "barrier", "definition": "The energy of the saddle less that of the surface before the step. The path itself starts 0.22 eV above the latter, and no barrier between those two was calculated.", "eV": {"r²SCAN+rVV10": 0.65, "HSE06-D3(BJ)": 0.69, "rev-vdW-DF2": 0.66, "RPBE": 0.82, "ωB97M-V": 0.73}, "agreement": "The slab's 4 methods with dispersion span 0.08 eV, or 12% of r²SCAN+rVV10's value.", "zero_point_term_to_add_eV": {"r²SCAN+rVV10": -0.12}}, {"quantity": "reverse barrier", "definition": "The energy of the saddle less that of the path's end.", "eV": {"r²SCAN+rVV10": 0.66, "HSE06-D3(BJ)": 0.68, "rev-vdW-DF2": 0.63, "RPBE": 0.67, "ωB97M-V": 0.82}, "agreement": "The slab's 4 methods with dispersion span 0.19 eV, or 29% of r²SCAN+rVV10's value.", "zero_point_term_to_add_eV": {"r²SCAN+rVV10": -0.16}}, {"quantity": "largest rise", "definition": "Each method's own largest rise from one state to a later one, between the reactants and the products, among the states that it calculated. In r²SCAN+rVV10 it's from the path's end to the products apart.", "eV": {"r²SCAN+rVV10": 0.79, "HSE06-D3(BJ)": 0.73, "rev-vdW-DF2": 0.71, "RPBE": 0.82, "ωB97M-V": 0.86}, "agreement": "The slab's 4 methods with dispersion span 0.15 eV, or 19% of r²SCAN+rVV10's value.", "zero_point_term_to_add_eV": {"r²SCAN+rVV10": -0.08}}, {"quantity": "reaction energy", "definition": "The energy of the products apart less that of the surface before the step. It's negative where the step releases energy. The surface after was relaxed from this path's end, and may not be in its lowest form.", "eV": {"r²SCAN+rVV10": 0.77, "HSE06-D3(BJ)": 0.73, "rev-vdW-DF2": 0.71, "RPBE": -0.06, "ωB97M-V": 0.77}, "agreement": "The slab's 4 methods with dispersion agree on the sign, and span 0.06 eV, or 8% of r²SCAN+rVV10's value. RPBE, without dispersion, has the opposite sign to r²SCAN+rVV10.", "zero_point_term_to_add_eV": {"r²SCAN+rVV10": -0.04}}, {"quantity": "reaction energy to the lowest product found", "definition": "The same equation's energy, to the lowest product of a separate search over sites and conformers, which a learned potential proposed and DFT relaxed. No path to that product was calculated. This case's series take this value. Its route or site, before it relaxed: at an NH₂ bonded to one Hf and one Si, with that group's own hydrogen. In it N133 is bonded to H139, Si85 and Hf159; Hf159 is bonded to N161, N179, N151, N133, N94 and Si85.", "eV": {"r²SCAN+rVV10": 0.4, "HSE06-D3(BJ)": 0.31, "rev-vdW-DF2": 0.3, "RPBE": -0.48, "ωB97M-V": 0.41}, "agreement": "The slab's 4 methods with dispersion agree on the sign, and span 0.11 eV, or 27% of r²SCAN+rVV10's value. RPBE, without dispersion, has the opposite sign to r²SCAN+rVV10."}, {"quantity": "reaction energy before anything leaves", "definition": "The energy of the path's end less that of the surface before the step.", "eV": {"r²SCAN+rVV10": -0.01, "HSE06-D3(BJ)": 0.02, "rev-vdW-DF2": 0.04, "RPBE": 0.15, "ωB97M-V": -0.1}, "agreement": "The slab's 4 methods with dispersion disagree on the sign, and span 0.14 eV.", "zero_point_term_to_add_eV": {"r²SCAN+rVV10": 0.04}}, {"quantity": "desorption energy of what leaves", "definition": "The energy of the products apart less that of the path's end. It includes the surface's relaxation afterwards, and no barrier to it was searched for.", "eV": {"r²SCAN+rVV10": 0.79, "HSE06-D3(BJ)": 0.72, "rev-vdW-DF2": 0.67, "RPBE": -0.21, "ωB97M-V": 0.86}, "agreement": "The slab's 4 methods with dispersion agree on the sign, and span 0.19 eV, or 24% of r²SCAN+rVV10's value. RPBE, without dispersion, has the opposite sign to r²SCAN+rVV10.", "zero_point_term_to_add_eV": {"r²SCAN+rVV10": -0.08}}], "rate_constants": {"about": "log₁₀ of rates in s⁻¹ over one saddle at one site, by harmonic transition-state theory. Each takes its method's energies, and r²SCAN+rVV10's quantum vibrations of the atoms that the zero-point terms cover, with those under 50 cm⁻¹ raised to that. The spread is that of the methods with dispersion. It isn't the whole error, since tunnelling, other paths, anharmonic motion and the other atoms' entropy are left out. None is given where a barrier is too low for the theory, or from a molecule that the method binds by under 3kT. They haven't been checked against measurements, and aren't rates of growth or etching.", "tables": [{"of": "From the surface before the step over the saddle. The products lie above this saddle, so the whole step can be far slower.", "rates": [{"celsius": 100, "log10_per_second": {"r²SCAN+rVV10": 5.4, "HSE06-D3(BJ)": 4.8, "rev-vdW-DF2": 5.2, "RPBE": 3.0, "ωB97M-V": 4.3}, "spread_in_decades": 1.1}, {"celsius": 200, "log10_per_second": {"r²SCAN+rVV10": 6.9, "HSE06-D3(BJ)": 6.4, "rev-vdW-DF2": 6.8, "RPBE": 5.1, "ωB97M-V": 6.1}, "spread_in_decades": 0.8}, {"celsius": 300, "log10_per_second": {"r²SCAN+rVV10": 7.9, "HSE06-D3(BJ)": 7.5, "rev-vdW-DF2": 7.8, "RPBE": 6.4, "ωB97M-V": 7.2}, "spread_in_decades": 0.7}, {"celsius": 400, "log10_per_second": {"r²SCAN+rVV10": 8.6, "HSE06-D3(BJ)": 8.3, "rev-vdW-DF2": 8.5, "RPBE": 7.3, "ωB97M-V": 8.0}, "spread_in_decades": 0.6}]}, {"of": "Backwards from the path's end over the saddle. The molecule can desorb instead, so this doesn't rank gases by how readily they react.", "rates": [{"celsius": 100, "log10_per_second": {"r²SCAN+rVV10": 5.8, "HSE06-D3(BJ)": 5.6, "rev-vdW-DF2": 6.3, "RPBE": null, "ωB97M-V": 3.6}, "spread_in_decades": 2.7}, {"celsius": 200, "log10_per_second": {"r²SCAN+rVV10": 7.3, "HSE06-D3(BJ)": 7.1, "rev-vdW-DF2": 7.7, "RPBE": null, "ωB97M-V": 5.6}, "spread_in_decades": 2.1}, {"celsius": 300, "log10_per_second": {"r²SCAN+rVV10": 8.2, "HSE06-D3(BJ)": 8.1, "rev-vdW-DF2": 8.6, "RPBE": null, "ωB97M-V": 6.8}, "spread_in_decades": 1.8}, {"celsius": 400, "log10_per_second": {"r²SCAN+rVV10": 8.9, "HSE06-D3(BJ)": 8.8, "rev-vdW-DF2": 9.2, "RPBE": null, "ωB97M-V": 7.7}, "spread_in_decades": 1.5}]}]}, "states": {"about": "All of these are r²SCAN+rVV10's, unless a key names another method. An atom's number is its place in the cell, and a bonded neighbour is any atom within about 1.3 times the sum of the covalent radii, which at a saddle can be a mere contact. Energies count from the surface before the step, with any arriving gas far away. An imaginary wavenumber is from DFT's curvature along a direction that the optimiser's model gave, so its size is a lower limit. Stiff vibrations are the harmonic ones above 1300 cm⁻¹, of the atoms around the reacting bonds alone. A slab's gap and edges are those of the whole thin slab at its k-points, surface states and underside included, so they aren't the material's own. Where a molecule has no bound empty level, its LUMO is a state of its box. The dipole is the whole cell's, and is positive where its positive end is on top.", "in_order": [{"state": "the surface before the step", "is": "a minimum", "energy_eV": 0.0, "lengths_Å": {"H136–N179": 2.88, "N133–H136": 1.01, "Hf159–N179": 2.12}, "bonded_neighbours_Å": {"N133": "H136 1.01, H139 1.02, Si85 1.76, Hf159 2.62", "H136": "N133 1.01", "Hf159": "N161 2.06, N170 2.06, N151 2.12, N179 2.12, N133 2.62", "N179": "C180 1.45, C178 1.46, Hf159 2.12"}, "bader_charges_e": {"N133": -1.55, "H136": 0.38, "Hf159": 2.48, "N179": -1.26}, "gap_eV": {"r²SCAN+rVV10": 3.32, "HSE06-D3(BJ)": 3.87}, "band_edges_from_the_vacuum_eV": {"r²SCAN+rVV10": {"highest_filled": -4.29, "lowest_empty": -0.98}, "HSE06-D3(BJ)": {"highest_filled": -4.89, "lowest_empty": -1.02}}, "dipole_e_Å": 0.28}, {"state": "the path's start", "is": "a minimum", "energy_eV": 0.22, "lengths_Å": {"H136–N179": 1.94, "N133–H136": 1.02, "Hf159–N179": 2.13}, "other_bonds_since_the_reactants": "N142–Hf159 formed, and N133–Hf159 parted"}, {"state": "the saddle", "is": "a saddle", "energy_eV": 0.65, "lengths_Å": {"H136–N179": 1.36, "N133–H136": 1.25, "Hf159–N179": 2.32}, "angles_deg": {"N133–H136–N179": 152, "Hf159–N179–H136": 73}, "imaginary_wavenumber_per_cm": 1097, "bonded_neighbours_Å": {"N133": "H139 1.01, H136 1.25, Si85 1.70, Hf159 2.55", "H136": "N133 1.25, N179 1.36, Hf159 2.32", "Hf159": "N161 2.03, N170 2.08, N151 2.14, N179 2.32, N94 2.55, N133 2.55, H136 2.32", "N179": "H136 1.36, C178 1.45, C180 1.46, Hf159 2.32"}, "bader_charges_e": {"N133": -1.75, "H136": 0.48, "Hf159": 2.5, "N179": -1.23}, "gap_eV": {"r²SCAN+rVV10": 3.38, "HSE06-D3(BJ)": 3.91}, "dipole_e_Å": 0.3, "other_bonds_since_the_reactants": "N94–Hf159 formed"}, {"state": "the path's end", "is": "a minimum", "energy_eV": -0.01, "lengths_Å": {"H136–N179": 1.02, "N133–H136": 2.28, "Hf159–N179": 2.59}, "bonded_neighbours_Å": {"N133": "H139 1.01, Si85 1.69, Hf159 2.27", "H136": "N179 1.02", "Hf159": "N161 2.05, N170 2.13, N151 2.16, N133 2.27, N94 2.52, N179 2.59, N142 2.62", "N179": "H136 1.02, C178 1.46, C180 1.47, Hf159 2.59"}, "bader_charges_e": {"N133": -1.81, "H136": 0.38, "Hf159": 2.52, "N179": -1.08}, "gap_eV": {"r²SCAN+rVV10": 3.16, "HSE06-D3(BJ)": 3.69}, "dipole_e_Å": 0.42, "other_bonds_since_the_reactants": "N94–Hf159 and N142–Hf159 formed"}, {"state": "the surface after the step", "is": "a minimum", "stiff_vibrations_per_cm": [3552, 3576], "bonded_neighbours_Å": {"N133": "H139 1.01, Si85 1.70, Hf159 2.21", "Hf159": "N161 2.05, N170 2.10, N151 2.11, N133 2.21, N94 2.48, N142 2.61"}, "bader_charges_e": {"N133": -1.81, "Hf159": 2.46}, "gap_eV": {"r²SCAN+rVV10": 3.38, "HSE06-D3(BJ)": 3.93}, "band_edges_from_the_vacuum_eV": {"r²SCAN+rVV10": {"highest_filled": -4.39, "lowest_empty": -1.01}, "HSE06-D3(BJ)": {"highest_filled": -4.99, "lowest_empty": -1.06}}, "dipole_e_Å": 0.26, "other_bonds_since_the_reactants": "N94–Hf159 and N142–Hf159 formed"}, {"state": "the leaving gas", "is": "a molecule of C₂H₇N", "lengths_Å": {"H136–N179": 1.01}, "bonded_neighbours_Å": {"H136": "N179 1.01", "N179": "H136 1.01, C178 1.45, C180 1.45"}, "bader_charges_e": {"H136": 0.34, "N179": -1.03}, "homo_lumo_gap_eV": {"r²SCAN+rVV10": 5.15, "HSE06-D3(BJ)": 5.61}}]}, "structures": {"about": "Positions in Å of the reacting groups and the atoms that hold them, with the vacuum along +z. The slab is periodic in its plane, so two bonded atoms may be printed a cell apart. The minima and saddles are r²SCAN+rVV10's.", "the path's start": "Si85 1.53 2.18 13.02; N94 2.18 3.78 13.20; N133 2.10 1.34 14.38; H136 2.37 1.87 15.21; H139 1.79 0.40 14.57; N142 4.21 4.88 14.51; N151 0.44 5.11 14.58; Hf159 2.01 4.58 15.95; N161 0.50 4.39 17.33; N170 2.75 6.31 16.77; C178 4.39 2.57 16.79; N179 2.97 2.87 16.76; C180 2.29 1.83 17.52; H181 4.98 3.33 16.30; H182 4.76 2.49 17.83; H183 4.62 1.60 16.31; H184 1.21 1.99 17.50; H185 2.50 0.83 17.12; H186 2.62 1.82 18.57", "the saddle": "Si85 1.52 2.20 13.04; N94 2.20 3.82 13.22; N133 1.90 1.61 14.59; H136 2.79 1.83 15.44; H139 1.42 0.76 14.86; N142 4.37 4.70 14.52; N151 0.36 4.96 14.54; Hf159 1.80 3.90 15.73; N161 0.30 3.53 17.06; N170 2.55 5.55 16.73; C178 4.65 2.36 16.89; N179 3.23 2.31 16.63; C180 2.64 1.30 17.52; H181 5.14 3.07 16.21; H182 4.87 2.69 17.92; H183 5.12 1.37 16.76; H184 1.57 1.20 17.33; H185 3.11 0.32 17.37; H186 2.77 1.56 18.57", "the path's end": "Si85 1.53 2.20 13.05; N94 2.20 3.83 13.10; N133 2.06 1.81 14.61; H136 3.98 1.91 15.84; H139 1.79 0.92 15.01; N142 4.28 4.64 14.52; N151 0.47 4.91 14.59; Hf159 2.04 3.85 15.62; N161 0.77 3.29 17.13; N170 2.69 5.52 16.76; C178 5.13 2.76 17.29; N179 3.84 2.35 16.75; C180 3.24 1.32 17.62; H181 5.65 3.41 16.58; H182 4.97 3.33 18.21; H183 5.77 1.90 17.52; H184 2.26 1.05 17.24; H185 3.88 0.43 17.69; H186 3.12 1.74 18.62"}, "run_times": ["search for the lowest product with the learned potential PET-MAD and D3(BJ), 2 runs (186 to 196 atoms): 615 to 1,055 s each on 16 vCPUs (AMD EPYC).", "first guesses at the step's saddles with the learned potential PET-MAD and D3(BJ), 2 runs (186 to 196 atoms): 1,481 to 2,074 s each on 16 vCPUs (AMD EPYC).", "relaxations with a learned potential, and not DFT, 2 runs (176 to 186 atoms): 20 to 75 s each on one shared H100.", "checks of the proposed structures with the learned potential PET-MAD and D3(BJ), 3 runs (186 to 196 atoms): 72 to 267 s each on 8 vCPUs (AMD EPYC).", "r²SCAN+rVV10 relaxation in our DFT code, with the learned potential PET-MAD choosing the steps, 11 runs (159 to 186 atoms): 33 to 163 s each on 16 vCPUs (AMD EPYC, Intel Xeon).", "r²SCAN+rVV10 single point in our DFT code, with a search for lower electronic states, 16 runs (159 to 186 atoms): 46 to 188 s each on 16 vCPUs (AMD EPYC).", "r²SCAN+rVV10 relaxation of a molecule in our DFT code, with the learned potential PET-MAD choosing the steps (37 atoms): 147 s on 16 vCPUs (AMD EPYC).", "r²SCAN+rVV10 single point of a molecule in our DFT code, with a search for lower electronic states (37 atoms): 45 s on 16 vCPUs (AMD EPYC).", "search for the step's paths with the learned potential PET-MAD and D3(BJ) (186 atoms): 9,768 s on 16 vCPUs (AMD EPYC).", "searches for saddles and their ends with a learned potential, and not DFT, 3 runs (186 atoms): 35 to 144 s each on one shared H100.", "turning groups about their bonds, with no energies: 5 s on 4 vCPUs (AMD EPYC).", "r²SCAN+rVV10 search for saddles and their ends in our DFT code, with the learned potential PET-MAD choosing the steps (186 atoms): 1,286 s on 16 vCPUs (AMD EPYC).", "r²SCAN+rVV10 relaxation of a molecule in our DFT code, with the learned potential PET-MAD choosing the steps, 2 runs (10 atoms): 21 to 31 s each on 8 vCPUs (AMD EPYC).", "r²SCAN+rVV10 single point of a molecule in our DFT code, with a search for lower electronic states, 2 runs (10 atoms): 21 to 24 s each on 8 vCPUs (AMD EPYC).", "rev-vdW-DF2 single point in our DFT code, with a search for lower electronic states, 2 runs (176 to 186 atoms): 46 to 54 s each on 16 vCPUs (AMD EPYC).", "RPBE single point in our DFT code, with a search for lower electronic states, 2 runs (176 to 186 atoms): 28 to 30 s each on 16 vCPUs (AMD EPYC).", "HSE06-D3(BJ) single point in our DFT code, with a search for lower electronic states, 2 runs (176 to 186 atoms): 12 to 16 s each on one H200.", "ωB97M-V single point in our DFT code, with a search for lower electronic states, 2 runs (176 to 186 atoms): 22 to 25 s each on one H200.", "rev-vdW-DF2 single point of a molecule in our DFT code, with a search for lower electronic states (10 atoms): 17 s on 8 vCPUs (AMD EPYC).", "RPBE single point of a molecule in our DFT code, with a search for lower electronic states (10 atoms): 8 s on 8 vCPUs (AMD EPYC).", "HSE06-D3(BJ) single point of a molecule in our DFT code, with a search for lower electronic states (10 atoms): 21 s on 8 vCPUs (AMD EPYC).", "ωB97M-V single point of a molecule in our DFT code, with a search for lower electronic states (10 atoms): 118 s on 8 vCPUs (Intel Xeon).", "rev-vdW-DF2 single points on 3 structures in our DFT code, with a search for lower electronic states (186 atoms): 182 s on 16 vCPUs (AMD EPYC).", "RPBE single points on 3 structures in our DFT code, with a search for lower electronic states (186 atoms): 118 s on 16 vCPUs (AMD EPYC).", "HSE06-D3(BJ) single points on 3 structures in our DFT code, with a search for lower electronic states (186 atoms): 40 s on one H200.", "ωB97M-V single points on 3 structures in our DFT code, with a search for lower electronic states (186 atoms): 66 s on one H200.", "r²SCAN+rVV10 force constants by finite differences in our DFT code, 4 runs (176 to 186 atoms): 323 to 1,005 s each on 16 vCPUs (AMD EPYC).", "r²SCAN+rVV10 force constants by finite differences in our DFT code (10 atoms): 163 s on 8 vCPUs (AMD EPYC)."]}